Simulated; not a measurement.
{"formula": "C12H14BrCuN2", "space_group": "P-1", "property": "band gap", "method": {"name": "HSE06, without phonons or spin–orbit coupling, but for the values that name the coupling", "program": "dft", "known_error": ""}, "notes": ["Coordinates of k are in the reciprocal axes of the conventional cell.", "The remaining notes are on the crystal's structure and ground state.", "r²SCAN binds monovalent Cu in halides too weakly against divalent Cu and the metal, by 0.3 to 0.5 eV for each Cu atom in our tests against measurement. So it makes the real CuCl, CuBr and CuI unstable, and halides with less Cu too stable."], "structure": {"cell": {"a": 7.612, "b": 8.824, "c": 9.738, "alpha": 95.81, "beta": 104.34, "gamma": 109.67}, "sites": [["N", "2i", 0.0542, 0.3434, 0.1877], ["N", "2i", 0.314, 0.5804, 0.9599], ["H", "2i", -0.0015, 0.1635, 0.0119], ["H", "2i", 0.0912, 0.5032, 0.3707], ["H", "2i", 0.0663, 0.7174, 0.5063], ["H", "2i", 0.1534, 0.0688, 0.8789], ["H", "2i", 0.1573, 0.1418, 0.6183], ["H", "2i", 0.2114, 0.3425, 0.8448], ["H", "2i", 0.211, 0.0035, 0.5044], ["H", "2i", 0.3787, 0.1092, 0.6756], ["H", "2i", 0.3621, 0.4158, 0.6514], ["H", "2i", 0.4036, 0.3649, 0.4334], ["H", "2i", 0.3131, 0.1559, 0.3423], ["H", "2i", 0.4114, 0.0799, 0.1305], ["H", "2i", 0.4479, 0.7524, 0.538], ["H", "2i", 0.4326, 0.8246, 0.0592], ["Cu", "2i", 0.1721, 0.5178, 0.0965], ["C", "2i", -0.0139, 0.1848, 0.12], ["C", "2i", 0.0346, 0.3741, 0.32], ["C", "2i", 0.0528, 0.7486, 0.613], ["C", "2i", 0.1015, 0.9438, 0.8192], ["C", "2i", 0.1245, 0.9128, 0.6827], ["C", "2i", 0.2226, 0.0489, 0.6159], ["C", "2i", 0.2981, 0.469, 0.8478], ["C", "2i", 0.3805, 0.5116, 0.7389], ["C", "2i", 0.4212, 0.7388, 0.9663], ["C", "2i", 0.4408, 0.2704, 0.3802], ["C", "2i", 0.4833, 0.6762, 0.7411], ["C", "2i", 0.4934, 0.2095, 0.1391], ["Br", "2i", 0.2099, 0.7805, 0.252]], "relaxed_in": "r²SCAN+rVV10", "starting_structure": "a measured one from the Crystallography Open Database"}, "values": {"band_gap_eV": 2.95, "gap_type": "direct", "valence_top_at": "zone-boundary point k = (0, 0.5, −0.5)", "conduction_bottom_at": "zone-boundary point k = (0, 0.5, −0.5)", "least_direct_gap_eV": 2.95, "band_gap_with_spin_orbit_eV": 2.93}, "ground_state": {"method": "r²SCAN+rVV10", "program": "dft", "energy_above_hull_meV_per_atom": 162, "band_gap_eV": 1.74, "magnetic_order": "none"}, "notes_on_the_results": {"notes": ["The gap with spin–orbit coupling is HSE06's, less the 0.02 eV that the coupling takes from the gap in r²SCAN on this structure.", "The remaining notes are on the crystal's structure and ground state.", "Its volume ends 8% smaller than in the measured structure from which it began. The calculation leaves out thermal and zero-point expansion."]}, "run_times": {"this_property": ["HSE06 single point with band energies (60 atoms, 18 k-points, bands at 6 k-points): 24 s on 32 vCPUs (AMD EPYC).", "r²SCAN single point, 2 runs (60 atoms): 6 s (18 k-points) and 20 s (72 k-points) on 16 vCPUs (AMD EPYC).", "r²SCAN single point with band energies, 2 runs (60 atoms, 18 k-points): 14 s (bands at 77 k-points) and 16 s (bands at 23 k-points) on 16 vCPUs.", "r²SCAN+SOC single point with band energies (60 atoms, 18 k-points, with a search for the band edges over many further k-points): 15 s on 16 vCPUs (AMD EPYC).", "Together these used 32 vCPU-minutes.", "Of these, the runs added for a study of the band edges with spin–orbit coupling (methods run: r²SCAN, r²SCAN+SOC) used 19 vCPU-minutes.", "A calculation may also rest on runs that weren't added for it."]}}